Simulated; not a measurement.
{"formula": "La2RhPt3Sn4", "space_group": "P-4m2", "property": "plasma frequency and Fermi velocity", "method": {"name": "r²SCAN", "program": "The DFT code and BoltzTraP2 26.3.1", "known_error": "In our tests on 28 metals, its plasma frequencies missed the measured ones by 13% in the median and were mostly too high, most of all in the magnets Fe and FeSn, at 1.7 and 2.6 times the measured."}, "notes": ["BoltzTraP2 interpolated the bands from 228 irreducible k-points. The sums over the Fermi surface are at 300 K, without spin–orbit coupling. The plasma frequency is Drude's, unscreened. All electrons are taken to have one mean free path λ, which isn't calculated. Correlations that make electrons heavier are left out."], "values": {"plasma_frequency_eV": 3.71, "rms_fermi_velocity_1e5_m_per_s": 4.56, "resistivity_times_mean_free_path_1e-16_ohm_m2": 16.9, "lowest_plasma_frequency_eV": 1.79, "highest_plasma_frequency_eV": 4.37, "resistivity_times_mean_free_path_along_best_axis_1e-16_ohm_m2": 12.3, "resistivity_times_mean_free_path_along_worst_axis_1e-16_ohm_m2": 67.9}, "structure": {"cell": {"a": 4.584, "c": 10.709}, "sites": [["La", "2g", 0, 0.5, 0.2454], ["Rh", "1a", 0, 0, 0], ["Pt", "1b", 0.5, 0.5, 0], ["Pt", "2g", 0, 0.5, 0.6304], ["Sn", "1c", 0.5, 0.5, 0.5], ["Sn", "1d", 0, 0, 0.5], ["Sn", "2g", 0, 0.5, 0.8755]], "relaxed_in": "r²SCAN", "starting_structure": "a calculated one from the Alexandria database"}, "ground_state": {"method": "r²SCAN", "program": "dft", "energy_above_hull_meV_per_atom": 16, "magnetic_order": "none"}, "notes_on_the_results": {"notes": ["The plasma frequency is 4.37 eV in the ab plane and 1.79 along c, with a root mean square of 3.71. On their own k-mesh, these sums have 0.57 states per eV and atom at the Fermi level.", "The resistivity times λ is 12.3 × 10⁻¹⁶ Ω m² in the ab plane and 67.9 along c, with a harmonic mean of 16.9."]}, "run_times": {"this_property": ["r²SCAN single point with band energies (10 atoms, 196 k-points, bands at 40 k-points): 30 s on 4 vCPUs (AMD EPYC).", "r²SCAN single point with band energies, 4 runs (10 atoms, 196 k-points): from 14 s (bands at 105 k-points) to 37 s (bands at 320 k-points) on 16 vCPUs (AMD EPYC), summing to 1.8 min.", "BoltzTraP2, band interpolation and Boltzmann transport, 3 runs (10 atoms, 7 bands): from 5 s (40 irreducible k-points) to 6 s (228 irreducible k-points) on 4 vCPUs (AMD EPYC), summing to 16 s.", "Together these used 32 vCPU-minutes."]}}